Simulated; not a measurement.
{"step": "Al(CH3)2(Cp)* → Al(CH3)2* + (Cp)*", "abbreviations": {"Cp": "cyclopentadienyl, C5H5"}, "face": "Ni₂Al₃(10-11)", "about": "Part of a network of reactions for the thermal atomic layer deposition of Ni2Al3 on itself. The slab was cut from the crystal at rev-vdW-DF2's lattice (a = 4.023, c = 4.895 Å), and is 8.5 Å thick, with its lowest 56% of atoms held and Al outermost. In rev-vdW-DF2 it had the lowest surface energy of 27 endings of 9 low-index faces that aren't polar, each in its smallest cell, at chemical potentials midway between those of the film's equilibria with its two neighbouring solids. In rev-vdW-DF2's tests of this slab with Cl, CO and an adatom, a finer k-mesh than the energies' moved an energy of adsorption by up to 0.01 eV (0.9%), a wider cell (where the site was the same) by 0.01 eV (0.9%), and more held layers by 0.04 eV (2.9%), where the percentages are of those energies' mean size.", "method": "Plane-wave PAW DFT in our DFT code. rev-vdW-DF2 made the structures and vibrations, from starts that learned potentials proposed, and r²SCAN+rVV10, optB88-vdW and RPBE are single points on those structures. optB88-vdW is close kin to rev-vdW-DF2, so their agreement shows little, and RPBE has no dispersion, so it binds large fragments too weakly. A star marks what is adsorbed. Each fragment is alone in its cell on a clean face, where a film that grows is crowded and rough. Energies are electronic, with no zero-point energy unless they say so. The slab is Al60Ni30, with its lowest 50 atoms held, in a cell of 1.21 nm² by 27.5 Å, with a dipole correction. Its k-mesh is 2×2 shifted for structures and 3×3 for energies, which are extrapolated from a Gaussian smearing of 0.2 eV. Each energy had a search for lower electronic states. rev-vdW-DF2's also tested for a magnet, and the other methods have spin only where it found one. Wavenumbers are with the slab held still, so by the reduced mass the stretch of a bond to one of its atoms is too low, by up to about half where that atom is much the lighter. Reactants and products are each at their lowest found, and apart, from runs that aren't among those timed here. Free molecules and solids were relaxed in rev-vdW-DF2 too, in cells and meshes of their own, and each method has one cutoff for them and the slab. Atoms count as bonded within 1.22 times the sum of their covalent radii plus 0.1 Å, and hollows of different stacking aren't told apart.", "search": "The learned potential PET-MAD began 32 scans, and refined the lowest, which it also tried at 24 other places. Another learned potential climbed from 32 copies of the lowest tops. DFT tried 3 of the lowest paths, and a lower one may exist. Moves between sites and conformers are taken to be faster than the step. One calculator jumped between all these structures, which is the likely cause of any warning on its trajectory's energy.", "known_errors": ["Against 15 barriers of small molecules on Ru, Rh, Ir and NiAl, derived from measurements (three are those of functionals that match molecular beams, one of them RPBE), the mean absolute error was 0.41 eV (46% of the mean size) in rev-vdW-DF2, 0.50 (55%) in r²SCAN+rVV10, 0.35 (39%) in optB88-vdW and 0.16 (18%) in RPBE. On average rev-vdW-DF2 put the 7 from the gas 0.56 eV (77%) too low, the 5 splittings on the surface 0.29 eV (31%) too low and the 3 recombinations 0.28 eV (22%) too high. In rev-vdW-DF2, 29 differences between them of over 0.2 eV (0.87 on average) were 58% off, and 86% had the right sign. So rev-vdW-DF2 missed our pass mark (0.2 eV and 25%, with differences under 50% off and 85% right in sign). RPBE met it. Trends between faces are barely tested. No measured case had a halogen, a precursor or a large ligand, or was on Mo or a silicide.", "In all 26 whole reactions that were checked against tabulated enthalpies (of metal halides, carbonyls and RuO₄), all four methods put the way from the gaseous precursor to the film too far uphill, by a mean 1.6 to 1.9 eV a molecule (47% to 57% of the mean size). Their spread doesn't show this error, and how it's shared among the steps is unknown.", "A random 162 steps were searched again on PET-MAD alone, about three times as hard and from another seed. In rev-vdW-DF2 its top was over 0.1 eV lower (about 14% of a typical barrier) in 24, and that much higher in 11. Only 10 of the lower ones were converged saddles that lead to the products, and those were at most 0.5 eV lower.", "As a test of the program alone, VASP made r²SCAN+rVV10 single points on the same structures for 1099 steps of smaller fragments without spin. Its barriers differed from our DFT code's by a mean 0.004 eV (0.6% of their mean size), and by at most 0.03."], "outcome": "The top is a saddle that was converged on DFT's forces, with a negative curvature along its mode. DFT relaxations from its two sides gave the structures before and after it. Those could stop at 0.05 eV/Å, so either may be a shelf and no true minimum.", "top_above_the_reactants_eV": {"rev-vdW-DF2": 0.08, "r²SCAN+rVV10": 0.11, "optB88-vdW": 0.09, "RPBE": -0.09, "range": "0.20 eV, of values near zero (0.03 eV without RPBE)"}, "top_above_the_free_molecule_eV": {"rev-vdW-DF2": -1.78, "r²SCAN+rVV10": -1.8, "optB88-vdW": -1.84, "RPBE": -0.49, "range": "1.35 eV, 91% of their mean size (0.06 eV without RPBE)", "signs": "agree"}, "reaction_energy_eV": {"rev-vdW-DF2": -0.43, "r²SCAN+rVV10": -0.55, "optB88-vdW": -0.4, "RPBE": -0.71, "range": "0.31 eV, 59% of their mean size (0.15 eV without RPBE)", "signs": "agree"}, "rates": {"about": "By transition-state theory, at kT/h over the highest in free energy of the top and the two sides, with no tunnelling, diffusion or count of equivalent paths. Where two fragments meet, a constant is per site, and is to be multiplied by both coverages. The adsorbate's atoms vibrate harmonically on a rigid slab, with imaginary modes and those under 50 cm⁻¹ raised to that, which understates the entropy of what is loosely bound.", "°C": [200, 300, 400], "forward": {"rev-vdW-DF2_zero_point_change_to_the_top_eV": 0.01, "rev-vdW-DF2_prefactor_over_the_top_at_300_°C_per_s": "1.7e+14", "log10_rate_constant_per_s": {"rev-vdW-DF2": [13.0, 13.1, 13.1], "r²SCAN+rVV10": [12.9, 13.1, 13.1], "optB88-vdW": [13.0, 13.1, 13.1], "RPBE": [13.0, 13.1, 13.1], "range": [0.1, 0.0, 0.0], "range_without_RPBE": [0.1, 0.0, 0.0]}}, "backward": {"rev-vdW-DF2_zero_point_change_to_the_top_eV": -0.01, "rev-vdW-DF2_prefactor_over_the_top_at_300_°C_per_s": "1.9e+13", "log10_rate_constant_per_s": {"rev-vdW-DF2": [7.7, 8.5, 9.1], "r²SCAN+rVV10": [6.4, 7.5, 8.3], "optB88-vdW": [8.1, 8.9, 9.4], "RPBE": [4.8, 6.1, 7.1], "range": [3.3, 2.8, 2.3], "range_without_RPBE": [1.7, 1.4, 1.1]}}, "from_the_gas": {"about": "Of an ideal gas that is trapped at every collision, and then either leaves or takes this step, on 15 sites a nm².", "collisions_per_site_and_s_at_10_Pa": [7300.0, 6600.0, 6100.0], "log10_chance_per_collision": {"rev-vdW-DF2": [0.0, 0.0, 0.0], "r²SCAN+rVV10": [0.0, 0.0, 0.0], "optB88-vdW": [0.0, 0.0, 0.0], "RPBE": [-2.7, -3.4, -3.8], "range": [2.7, 3.4, 3.8], "range_without_RPBE": [0.0, 0.0, 0.0]}}}, "in_rev-vdW-DF2": {"apart": {"Al(CH3)2(Cp)*": "Al to 2 Al; C to 1 Al (×5)", "Al(CH3)2*": "Al to 4 Al; C to 1 Al", "(Cp)*": "C to 1 Al (×3)"}, "along_the_path": {"before": {"eV_against_the_top_on_the_structures_mesh": -0.07, "parting_Al1–C16_Å": 2.26, "bonded": "Al to 3 Al; C to 1 Al (×3)"}, "top": {"eV_against_the_top_on_the_structures_mesh": 0.0, "parting_Al1–C16_Å": 2.75, "bonded": "Al to 4 Al; C to 1 Al (×3)"}, "after": {"eV_against_the_top_on_the_structures_mesh": -0.1, "parting_Al1–C16_Å": 3.49, "bonded": "Al to 3 Al; C to 1 Al (×3)"}}, "at_the_top": {"bonds_to_the_slab_Å": {"Al1–Al(s)": [2.78, 2.84, 2.93, 2.94], "C14–Al(s)": [2.08], "C16–Al(s)": [2.1], "C18–Al(s)": [2.08]}, "own_bonds_Å": {"Al1–C2": 2.0, "Al1–C6": 2.0, "C10–C12": 1.37, "C12–C14": 1.48, "C14–C16": 1.56, "C10–C18": 1.48, "C16–C18": 1.56}, "bader_charge_e": -1.76, "bader_charges_e": {"Al1": 1.58, "C2": -0.7, "C6": -0.7, "C10": -0.12, "C12": -0.12, "C14": -0.54, "C16": -0.61, "C18": -0.54}, "work_function_eV": {"clean": 3.87, "with_it": 3.96}, "largest_move_of_a_slab_atom_Å": 0.38, "wavenumbers_cm-1": "78i 55 63 77 94 100 112 120 131 134 207 208 220 320 344 526 543 553 570 606 621 644 672 679 728 762 799 830 885 898 949 981 986 1062 1080 1111 1155 1160 1196 1227 1312 1386 1389 1390 1399 1481 2870 2909 2912 2947 2948 2985 2987 3000 3000 3077 3097", "structure_Å": "Al1 0.00 0.00 2.15; C2 -1.42 0.89 3.23; H3 -1.34 1.99 3.20; H4 -2.45 0.63 2.92; H5 -1.30 0.57 4.28; C6 1.49 -0.84 3.18; H7 1.80 -1.84 2.83; H8 2.39 -0.21 3.19; H9 1.14 -0.95 4.23; C10 -1.97 -4.64 2.56; H11 -1.87 -5.70 2.84; C12 -3.14 -3.94 2.56; H13 -4.11 -4.36 2.84; C14 -2.95 -2.54 2.14; H15 -3.47 -1.80 2.78; C16 -1.40 -2.36 2.11; H17 -1.09 -1.84 3.04; C18 -0.82 -3.81 2.14; H19 0.08 -3.91 2.78; Al(s) 1.65 -0.95 -0.09; Al(s) -1.60 0.99 -0.09; Al(s) 1.05 1.74 0.17; Al(s) -0.99 -1.67 0.16; Al(s) -3.74 -2.41 0.21; Al(s) -0.34 -4.44 0.21"}}, "notes": ["No barrier was sought between the gas and its adsorbed state.", "In RPBE the top lies below the reactants or the products, so the barrier is only the rise to the higher of those."], "doubts": ["Some of these results are doubtful; see the notes after them."], "notes_on_the_results": {"doubts": ["Al(CH3)2(Cp)* has a ring that lies on the slab, and holds its Al by only one carbon, so it's well on the way to splitting."]}, "run_times": ["a search for a fragment's poses with the learned potential PET-MAD (109 atoms): 1,713 s on 16 vCPUs (Intel Xeon).", "a search for a step's saddles with the learned potential PET-MAD (109 atoms): 2,440 s on 16 vCPUs (Intel Xeon).", "rev-vdW-DF2 search for a saddle and its ends in our DFT code, with the learned potential PET-MAD choosing the steps, 2 runs (109 atoms): 280 to 777 s each on 16 vCPUs (AMD EPYC, Intel Xeon).", "rev-vdW-DF2 relaxation of a slab in our DFT code (90 atoms): 31 s on 16 vCPUs (AMD EPYC).", "rev-vdW-DF2 single point on a slab in our DFT code, with a search for lower electronic states, 3 runs (90 to 109 atoms): 22 to 587 s each on 16 vCPUs (AMD EPYC, Intel Xeon).", "r²SCAN+rVV10 single point on a slab in our DFT code, with a search for lower electronic states, 2 runs (90 to 109 atoms): 173 to 209 s each on 16 vCPUs (AMD EPYC, Intel Xeon).", "optB88-vdW single point on a slab in our DFT code, with a search for lower electronic states, 2 runs (90 to 109 atoms): 105 to 123 s each on 16 vCPUs (Intel Xeon).", "RPBE single point on a slab in our DFT code, with a search for lower electronic states, 2 runs (90 to 109 atoms): 147 to 205 s each on 16 vCPUs (Intel Xeon).", "searches for saddles and their ends with a learned potential, and not DFT (109 atoms): 11 s on one shared H100.", "rev-vdW-DF2 force constants of an adsorbate by finite differences in our DFT code, 4 runs (109 atoms): 402 to 1,008 s each on 16 vCPUs (AMD EPYC, Intel Xeon)."]}